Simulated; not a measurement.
{"formula": "Y5Cu2In", "space_group": "I4/mcm", "property": "orbital make-up of the electronic states", "method": {"name": "r²SCAN, with Löwdin's projections of the states", "program": "our DFT code", "known_error": "In our tests on 61 crystals, our DFT code and VASP agreed within 0.05 eV on a centre and 1 point on a share nine times in ten, but another choice of orbitals often changes a share by 10 to 60% of itself, and typically moves a centre by 0.1 eV, or by 0.3 for an early metal's d and 0.7 for a metal's p."}, "notes": ["Our DFT code projects the states on free atoms' orbitals, made orthogonal by Löwdin's method, and our own script averages over energy, so counts and shares are approximate.", "A shell's centre is the mean energy of the middle 80% of its filled states, over all its element's atoms, and its marks are the means around their 10% and 90% points. Its count includes its share of the bonds, so a formally empty shell has one too.", "Energies are from the Fermi level, and states are counted down to −12 eV, or −17 for Y 4d, In 5s and In 5p. A shell may have gaps between its marks, so its centre is a mean and needn't be a level. Weight in a distant band can pull a mark far out, and the centre too.", "Densities of states are of both spins, and are converged to about 5%, except beside narrow peaks and in dips. Those at the Fermi level are averaged over about 0.1 eV, so beside a steep edge they take in its tail.", "The rest of the states lies in shells that aren't named, such as most elements' outer s, or in no orbital, as between the atoms. Most metals' empty p shells aren't projected on, so their neighbours' counts and shares take in part of that weight.", "The d shell of Y is wide enough to take in part of the neighbours' states, so its weight in the filled states and at the Fermi level can be too high.", "These states are calculated without spin–orbit coupling, which would split In 5p."], "caution": "The crystal's structure or ground state is in some doubt; see the notes after the results.", "structure": {"cell": {"a": 7.885, "c": 13.231}, "sites": [["Y", "4c", 0, 0, 0], ["Y", "16l", 0.1589, 0.6589, 0.14], ["Cu", "8h", 0.3744, 0.8744, 0], ["In", "4a", 0, 0, 0.25]], "relaxed_in": "r²SCAN", "starting_structure": "a calculated one from the Alexandria database"}, "values": {"filled_shells": {"Y 4d": {"electrons_per_atom": 2.1, "centre_eV": -1.44, "lower_mark_eV": -3.9, "upper_mark_eV": -0.2}, "Cu 3d": {"electrons_per_atom": 9.7, "centre_eV": -3.29, "lower_mark_eV": -3.6, "upper_mark_eV": -2.9}, "In 5s": {"electrons_per_atom": 1.2, "centre_eV": -5.69, "lower_mark_eV": -6.3, "upper_mark_eV": -3.6}, "In 5p": {"electrons_per_atom": 2.7, "centre_eV": -1.53, "lower_mark_eV": -3.2, "upper_mark_eV": -0.4}}, "states_at_the_fermi_level_per_eV_per_atom": 1.06, "mean_states_per_eV_per_atom_in_ranges_from_the_fermi_level": {"−1.5 to 0 eV": 0.8, "−0.3 to 0 eV": 1.08, "0 to 0.3 eV": 0.97, "0 to 1.5 eV": 1.12}, "shares_at_the_fermi_level_percent": {"Y 4d": 72, "In 5p": 8, "Cu 3d": 2, "the rest": 17}, "states_at_the_fermi_level_per_eV_per_atom_of_its_element": {"Y 4d": 1.23, "Cu 3d": 0.088, "In 5s": 0.039, "In 5p": 0.66}}, "ground_state": {"method": "r²SCAN", "program": "our DFT code", "energy_above_hull_meV_per_atom": 27, "magnetic_order": "ferromagnetic", "kind_of_order_is_decided_in_this_method": false}, "notes_on_the_results": {"notes": ["Within 1.5 eV of the Fermi level the density of states, per eV and atom and averaged over about 0.1 eV, is highest (1.50) at +0.85 eV. Within 1.5 eV of the Fermi level it is lowest (0.55) at the lower end of that range.", "The remaining notes are on the crystal's structure and ground state.", "The magnetic order is undecided, since the lowest states are too close to rank with confidence. DFT often gives a metal weak moments that the real one lacks, so this one's may not be real."]}, "run_times": {"this_property": ["Our DFT code, r²SCAN single point with density of states (16 atoms, 6×6×6 k-mesh, 10×10×10 k-mesh for the density of states, spin-polarised): 2.5 min on 16 vCPUs (Intel Xeon)."]}}